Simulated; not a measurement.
{"film": "amorphous Ga–Sn–Zn oxide (Ga:Sn:Zn = 1:2:4)", "defect": "one added H", "series": "Added H atoms in amorphous Ga–Sn–Zn oxide (Ga:Sn:Zn = 1:2:4), from site to site", "method": "Plane-wave PAW DFT in our DFT code, at the one k-point (¼, ¼, ¼) and at the film's own fixed lattice. r²SCAN found the structures, with the middle of a smooth cutoff at 330 eV in the searches and then at 540 eV. HSE06, DD-PBE0 and HISS are single points at those structures, at 510 eV. DD-PBE0 has 1/ε∞ = 0.275 of exact exchange, by the film's calculated ε∞, and HISS is a double range-separated hybrid. An even number of electrons was relaxed without spin, and then tested for a lower magnetic state in r²SCAN, but in the hybrids only at saddles with a narrow gap. \"HSE06, relaxed\" is no single point, but has each structure converged again in HSE06. At each charge DFT relaxed starting structures about the site, and for a full shell that stayed there a learned potential proposed more. The lowest form at the site was taken, which needn't be the lowest in the cell. Where hops were searched, it then settled, step by step, into any lower minimum that it reaches with its electrons kept, either over less than 0.2 eV or, if that minimum is no hop away, by a way no higher than its lowest hop. Values are for the settled form unless they say otherwise. H was searched throughout one sphere, of radius 3.5 Å about an O, so its forms lie at different places. At +1 it's a hydroxyl. At −1 it was searched as H⁻ on metal, and separately as a hydroxyl beside two electrons that metals trap within 4.2 Å of the H, and a level takes the lower of those in each method unless it says otherwise. That second search mostly began by drawing two metals together as the O between them made way, or by making room for a lone pair on any Sn, Sb or Ge. It had no learned potential, hops or settling, so how fast its form arises is unknown, and charge 0 wasn't started from it. A formation energy has the Fermi level at the conduction edge, counts O from ½O₂ and H from ½H₂ at rest, and has Kumagai and Oba's correction for a charge's images. A level (q/q′) is the Fermi level at which those charges tie. Levels are counted from the same method's conduction edge in the perfect cell, with its atoms at rest, so a negative one is in the gap and a positive one in the band. That edge is at Γ, from a 2×2×2 mesh. Electrons that spread over more than a quarter of the atoms are the band's, and give no value. Atoms' shares and charges, lengths and harmonic wavenumbers are r²SCAN's. A free energy adds the ideal gas and three modes for each atom that comes or goes, and no other change in the film's vibrations or edges. To see whether the glass itself had relaxed, each full shell's form was undone, with any missing O put back in the best of up to 25 holes. A form one hop away wasn't, and may include such a gain. It's the end of one of the lowest few hops, and others may end lower. A metal counts as bonded to O and to H within 2.35 and 2.2 Å for Ga, 2.6 and 2.35 Å for Sn and 2.5 and 2.25 Å for Zn. A bond to O is broken or made if it passes that by 0.15 Å on both sides. Coordinates are in Å from the O, the vacant site, the H or the middle of two H.", "film's_making": "The film is modelled by 6 cubic and periodic cells of 165 atoms, with no surface and no hydrogen of their own. They're fully oxidised (Ga at +3, Sn at +4, Zn at +2), so no cation dopes them, and they have no carriers. A learned potential cooled each from a melt, at 30 K/ps from 1,900 to 700 K, at no pressure. Its cations began mixed at random, and cells so small can't show whether they would separate. r²SCAN relaxed the cells to zero pressure, though a cube keeps a shear stress, mostly of 1 to 2 GPa, and aged them: it put a vacancy (neutral, and +2) or a proton at each O, or a hydride beside each metal atom, relaxed, undid that and relaxed again, and kept forms that were over 0.04 eV lower with no O–O or metal–metal bond. A wider search can still find lower ones. A sputtered or ALD film isn't made so, and its structure may differ.", "known_errors": "A random sample of defects was repeated, across some tens of amorphous oxides of In or Sn with various other cations. At the same structures, 34 r²SCAN levels differed in VASP by 0.03 eV, and 70 formation energies by 0.05 (root mean squares; 2 and 4% of the gap). From each method's conduction edge, 136 levels lay on average 0.53 eV higher in r²SCAN than in the RPA with G₀W₀'s edge, and 0.38 higher in HSE06 (20 and 14% of G₀W₀'s gap). DD-PBE0's and HISS's differed from the RPA's by 2 and 4% of it (root mean squares), though their gaps are 19 and 23% wider. None of those was a one-electron level, or that of a hydroxyl's own search. At 16 sites in ten oxides with other cations than In, Ga and Zn, about 50% more starts were added to r²SCAN's search for a hydroxyl at −1. Fourteen kept their energy within 0.05 eV. One came out 0.09 eV higher, and one 0.74 lower, which lowers its level by about a third of r²SCAN's gap. The following tests are of the same methods in amorphous In–Ga–Zn oxides. At 34 sites r²SCAN's search was repeated with twice the effort and another seed. Of their 60 forms, 49 kept their energy within 0.05 eV. Seven came out lower, by up to 0.4 eV (about 30% of r²SCAN's gap), and four higher, by up to 0.75. Forms in five compositions were relaxed again in cells eight times as large, in r²SCAN at the lower cutoff and with no new search. Some bare vacancies then gave their electrons to the band, and fell by 0.4 to 1.5 eV (30% of r²SCAN's gap or more), so the small cell can hold forms that a film wouldn't. They were all three neutral ones whose filled level lay within 0.3 eV of the conduction edge, three of 13 from there to 0.7, and seven of nine at +1 within 0.6, but none of 13 deeper forms. With electrons kept at the defect, 39 levels moved by 0.05 eV (root mean square; 4% of that gap), and 81 formation energies by 0.06, but 20 others, in which more than five atoms move over 0.5 Å, by 0.18 (15%). Those tests were made before the hydroxyl was searched at −1. With about twice the starts its energy stayed within 0.05 eV at 17 of 24 sites, fell at six, by up to 0.3 eV (about 25% of r²SCAN's gap), and rose at one, by 0.4. A site then also starts from the whole cell's other minima, which lowered about one in eight, by a median of 0.3 eV and up to 1.2. Others may be missed by as much. In cells eight times as large, 20 forms with two electrons trapped beside one H were relaxed again too. Five of the nine whose filled level lay over r²SCAN's conduction edge or within 0.3 eV of it gave them to the band, but none of 11 deeper ones. With their electrons kept, their levels moved by 0.05 eV (root mean square; 3% of r²SCAN's gap). With the hydroxyl, 13 r²SCAN levels differed in VASP by 0.02 eV (2% of the gap), and 11 lay on average 0.57 eV over the RPA's, HSE06's 0.36 over, DD-PBE0's 0.04 under and HISS's 0.06 over (19, 12, 1 and 2% of G₀W₀'s gap). The correction for images puts its whole charge at the H, which by a model of two point charges lowers its level by about 0.02 eV.", "lab_check": "Nothing that this method gives for defects in this film has been checked against measurements. Against six measured amorphous oxides with Sn or Mg, HSE06's gaps were on average 31% too narrow, and HISS's and DD-PBE0's 12 and 15% off (root mean squares). What follows is of the same method in oxides of In, Ga and Zn alone. We found no measured thermodynamic level or formation energy of this defect in an amorphous film, so those and their trends with composition are unchecked. r²SCAN and HSE06 make H a shallow donor in crystalline ZnO, In₂O₃ and β-Ga₂O₃, as H or muonium is observed to be, while DD-PBE0 and HISS put its (+1/−1) level 0.3 eV under β-Ga₂O₃'s conduction edge. In dense amorphous InGaZnO₄ each method makes the lowest H⁺ stabler than the lowest H⁻ up to the conduction edge, in all eight cells, and in HSE06 no neutral atom was stable at any of 58 sites, as measured carriers and muons imply. A hydroxyl beside two trapped electrons, which was searched after that check, is stabler than the cell's lowest H⁺ at the edge in one of them in DD-PBE0 and HISS, and in none in r²SCAN or HSE06. With no bar set, H⁻'s filled level there (at the 50 or so sites where it stood out from the valence band) was on average 27% shallower in HSE06 than a measured state that grows with H but may be OH's, and 3 to 6% deeper in HISS and DD-PBE0. Five of hydrogen's harmonic wavenumbers in crystalline ZnO and In₂O₃ were 5.3% from measured ones in r²SCAN (root mean square, with the stretches' anharmonicity taken out), which just misses our bar of 5%. HSE06's gap of amorphous InGaZnO₄ is 21% under measured ones, and DD-PBE0's and HISS's are 8 to 9% over.", "cell": {"atoms": "Ga10 Sn20 Zn40 O95", "side_Å": 12.71, "film's_density_g/cm³": 5.86}, "site": "cell 4, site 130, an O that was chosen at random, apart from its cell's others", "cell's_gap_eV": {"r²SCAN": 1.39, "HSE06": 2.55, "DD-PBE0": 3.5, "HISS": 3.46, "HSE06, relaxed": 2.63}, "calculated_static_permittivity_in_the_correction": 13.1, "charges": [{"charge": "+1", "starting_structures": "59, of which 12 went to another place or bonding", "hydrogen_is": "a hydroxyl", "hydrogen": [{"nearest_O_Å": 0.979, "next_O_Å": 1.71, "between_those_O_Å": 2.68, "nearest_O's_metals": "Zn at 2.02 Å (4 O), Sn at 2.07 Å (6 O)", "Bader_charge_e": 0.6}], "from_the_chosen_site_Å": 3.15, "film's_change": {"furthest_move": "Ga by 0.99 Å", "move_over_0.5_Å": "1 Ga and 1 Zn", "bonds_broken": "1 Ga–O and 1 Zn–O", "bonds_made": "1 Ga–O and 2 Zn–O"}, "atoms_within_3.5_Å_xyz": "H 0.00 0.00 0.00; O -0.59 0.68 -0.39; O 1.13 -1.19 0.47; Zn -2.12 -0.43 -1.09; Ga 2.21 -0.58 -0.90; Sn -0.49 2.39 0.76; Zn -0.25 -2.58 0.04; O 0.83 1.39 2.11; O 1.16 -0.85 -2.31; Sn 1.43 -0.60 2.39; O -2.10 -2.05 0.12; O -0.56 -1.07 2.91; O 1.34 2.99 0.06; O -1.93 1.71 2.03; O 2.94 1.13 -0.99; Zn 2.76 1.88 0.92", "H's_wavenumbers_cm⁻¹": [3394, 1164, 800], "formation_energy_eV": {"r²SCAN": -0.77, "HSE06": -0.64, "DD-PBE0": -0.25, "HISS": -0.31, "HSE06, relaxed": -0.6}, "of_which_the_images'_correction_in_r²SCAN_eV": 0.1, "to_add_for_a_free_energy_eV": {"for its H, against 0.05 bar of H₂": {"100 °C": 0.45}}}, {"charge": "0", "searched_without": "any start from the hydroxyl beside trapped electrons, which with one electron may be a form too, and the lowest", "starting_structures": "2, of which 1 gave electrons to the conduction band", "hydrogen_is": "H on metal", "hydrogen": [{"nearest_O_Å": 2.333, "its_metals": "Zn at 1.81 Å (4 O)", "Bader_charge_e": -0.09}], "from_the_chosen_site_Å": 2.48, "film's_change": {"furthest_move": "Zn by 0.80 Å", "move_over_0.5_Å": "1 Zn", "bonds_broken": "1 Ga–O and 1 Zn–O", "bonds_made": "1 Zn–O"}, "formation_energy_eV": {"r²SCAN": 2.34, "HSE06": 2.57, "DD-PBE0": 2.58, "HISS": 2.65, "HSE06, relaxed": 2.54}}, {"charge": "−1", "searched_as": "H⁻ on metal", "starting_structures": "45, of which 9 went to another place or bonding and 6 gave electrons to the conduction band", "hydrogen_is": "H on metal", "hydrogen": [{"nearest_O_Å": 2.419, "its_metals": "Zn at 1.71 Å (4 O), Zn at 1.90 Å (5 O)", "Bader_charge_e": -0.48}], "from_the_chosen_site_Å": 2.57, "film's_change": {"furthest_move": "Zn by 1.05 Å", "move_over_0.5_Å": "1 Zn", "bonds_broken": "1 Ga–O and 1 Zn–O", "bonds_made": "1 Sn–O and 1 Zn–O"}, "atoms_within_3.5_Å_xyz": "H 0.00 0.00 0.00; Zn -0.88 -1.46 0.08; Zn -0.80 0.81 1.52; O -0.09 -1.10 2.15; Ga 0.32 1.85 -1.55; O -0.96 2.30 -0.05; O 1.55 0.47 -2.07; O -2.62 -0.20 0.50; O -0.65 -1.67 -2.10; O 1.71 -2.21 -0.17; O -1.37 1.11 -2.26; Sn 1.86 -1.34 1.75; O 2.78 0.24 0.94; Ga 1.97 -1.37 -1.74; O 0.61 1.88 2.46; Zn 2.11 2.01 1.26; Sn -2.78 1.75 -0.75; O 1.35 3.07 -0.40", "H's_wavenumbers_cm⁻¹": [1251, 1002, 827], "highest_filled_Kohn–Sham_level_with_over_8%_on_H,_where_near_or_over_the_valence_edge_eV": {"r²SCAN": -1.05, "HSE06": -1.97, "DD-PBE0": -2.88, "HISS": -2.74, "HSE06, relaxed": -2.03}, "formation_energy_eV": {"r²SCAN": 1.39, "HSE06": 1.22, "DD-PBE0": 0.81, "HISS": 0.88, "HSE06, relaxed": 1.18}, "of_which_the_images'_correction_in_r²SCAN_eV": 0.09, "to_add_for_a_free_energy_eV": {"for its H, against 0.05 bar of H₂": {"100 °C": 0.31, "250 °C": 0.43}}}, {"charge": "−1", "searched_as": "a hydroxyl beside two trapped electrons", "starting_structures": "122, of which 41 gave electrons to the conduction band, 5 trapped their charge elsewhere in the film and 8 went to another place or bonding", "hydrogen_is": "a hydroxyl", "hydrogen": [{"nearest_O_Å": 0.972, "next_O_Å": 1.86, "between_those_O_Å": 2.7, "nearest_O's_metals": "Sn at 2.20 Å (6 O), Sn at 2.21 Å (4 O), Sn at 2.47 Å (6 O)", "Bader_charge_e": 0.59}], "trapped_electrons": {"in_a_bond_or_lone_pair_whose_level_is_mixed_with_r²SCAN's_highest_valence_state,_or_lies_under_it": "Sn with 4 O (and gains 1.01 e)"}, "from_the_chosen_site_Å": 3.35, "film's_change": {"furthest_move": "O by 1.88 Å", "move_over_0.5_Å": "4 O and 1 Zn", "bonds_broken": "1 Sn–O and 1 Zn–O", "bonds_made": "1 Ga–O and 4 Zn–O"}, "atoms_within_3.5_Å_xyz": "H 0.00 0.00 0.00; O 0.15 0.44 -0.85; O -1.04 -1.29 0.84; Zn 0.57 -2.18 0.06; Zn -1.87 0.46 1.18; O 2.34 0.85 0.49; O -0.69 2.01 1.43; Sn -0.78 2.44 -0.96; Sn -0.46 -0.61 -2.69; Zn 1.21 2.20 1.48; Sn 2.54 0.18 -1.42; O 2.25 -1.74 -0.81; O -2.58 1.55 -0.43; O -0.08 -2.43 -1.90; O -1.01 1.37 -2.89; O -2.44 -1.04 -2.08; O 1.42 0.08 -3.13", "H's_wavenumbers_cm⁻¹": [3558, 1035, 579], "trapped_electrons'_Kohn–Sham_level_eV": {"HSE06": -1.94, "DD-PBE0": -2.83, "HISS": -2.63, "HSE06, relaxed": -1.96}, "formation_energy_eV": {"r²SCAN": 0.43, "HSE06": 0.27, "DD-PBE0": -0.13, "HISS": 0.07, "HSE06, relaxed": 0.23}, "of_which_the_images'_correction_in_r²SCAN_eV": 0.06, "to_add_for_a_free_energy_eV": {"for its H, against 0.05 bar of H₂": {"100 °C": 0.44}}, "relaxed_at_+1,_in_r²SCAN_at_the_lower_cutoff": {"over_the_form_given_at_+1_eV": 0.73, "film's_furthest_atom_from_its_first_place_Å": 0.29}}], "level_(+1/−1)_from_the_conduction_edge_eV": {"r²SCAN": 0.6, "HSE06": 0.46, "DD-PBE0": 0.06, "HISS": 0.19, "HSE06, relaxed": 0.41}, "that_level_with_each_form_at_−1_eV": {"searched as H⁻ on metal": {"r²SCAN": 1.08, "HSE06": 0.93, "DD-PBE0": 0.53, "HISS": 0.59, "HSE06, relaxed": 0.89}, "searched as a hydroxyl beside two trapped electrons": {"r²SCAN": 0.6, "HSE06": 0.46, "DD-PBE0": 0.06, "HISS": 0.19, "HSE06, relaxed": 0.41}}, "stable_charge_at_the_conduction_edge,_before_any_hop": {"r²SCAN": "+1", "HSE06": "+1", "DD-PBE0": "+1", "HISS": "+1", "HSE06, relaxed": "+1"}, "those_methods_agree_on_it": true, "notes": ["At charge +1, the film doesn't go back once the defect is undone, but in r²SCAN stays 0.43 eV over where it began.", "In the first form at −1, the film doesn't go back once the defect is undone, but in r²SCAN stays 0.14 eV over where it began."], "note_on_the_runs": "A run of rough relaxations has up to four, with the time of all and the steps of the longest.", "run_times": ["rough r²SCAN relaxations of a search, in our DFT code, 66 runs (165 to 166 atoms): 84 to 1,653 s each on 4 vCPUs (AMD EPYC, Intel Xeon).", "relaxations with a learned potential, and not DFT, 2 runs (166 atoms): 7 to 8 s each on one shared H100.", "r²SCAN relaxation and single point, in our DFT code, 7 runs (165 to 166 atoms): 219 to 880 s each on 8 vCPUs (Intel Xeon).", "single points in HSE06, DD-PBE0, HISS, with the search for lower states, in our DFT code, 4 runs (166 atoms): 38 to 83 s each on one H100.", "HSE06 relaxation and single point, in our DFT code, 4 runs (166 atoms): 25 to 39 s each on one H100.", "r²SCAN force constants by finite differences, in our DFT code, 3 runs (166 atoms): 551 to 835 s each on 8 vCPUs (Intel Xeon).", "the molecule H₂ in each method, in our DFT code (2 atoms): 149 s on 8 vCPUs (AMD EPYC).", "single points in HSE06, DD-PBE0, HISS, with the search for lower states, in our DFT code (165 atoms): 736 s on 16 vCPUs (AMD EPYC).", "HSE06 relaxation and single point, in our DFT code (165 atoms): 377 s on 16 vCPUs (AMD EPYC).", "single points in r²SCAN, HSE06, DD-PBE0, HISS, with the search for lower states, in our DFT code (165 atoms): 2,492 s on 32 vCPUs (AMD EPYC).", "single points in HSE06, with the search for lower states, in our DFT code (165 atoms): 40 s on one H100."]}